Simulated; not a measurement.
{"formula": "Ag2Cr3TaS8", "space_group": "Pmna", "property": "refractive index and optical absorption", "method": {"name": "r²SCAN by independent particles, moved to HSE06's gap, without excitons, local fields, phonons or spin–orbit coupling", "program": "dft", "known_error": "We have no test on magnets, and in our tests on 54 other crystals with direct gaps over 1.2 eV, it missed the refractive index measured below the gap by 3% on average."}, "notes": ["In a magnet one shift for all transitions is crude, and those within an ion's own shell, which colour many such crystals, are missing.", "HSE06 can open a false gap in a magnetic chalcogenide, pnictide or intermetallic compound of V, Cr, Fe, Co or Ni that is really a metal, or make a real gap far too wide: in one of our tests three times the measured one.", "The onsets share the error of HSE06's gap. In our tests on 44 magnetic insulators of 3d metals, HSE06 missed the measured gap, mostly an edge of absorption, by 0.7 eV on average, and was usually too wide.", "The remaining notes are on the crystal's structure and ground state.", "r²SCAN can choose the wrong magnetic order, or give one to a crystal that really has none."], "caution": "The crystal's structure or ground state is in some doubt; see the notes after the results.", "values": {"refractive_index_at_long_wavelengths": 3.28, "electronic_permittivity": 10.8, "refractive_index_at_589_nm": 3.43, "refractive_index_at_589_nm_by_polarisation": {"along a": 3.41, "along b": 3.41, "along c": 3.49}, "birefringence_at_long_wavelengths": 0.069, "birefringence_at_589_nm": 0.085, "abbe_number": null, "onset_of_direct_absorption_at_1_per_μm_eV": 1.08, "onset_above_band_gap_eV": 0.14, "onset_of_direct_absorption_at_10_per_μm_eV": 1.69, "direct_absorption_at_589_nm_per_μm": 22, "efficiency_of_an_ideal_solar_cell_0.5_μm_thick_by_direct_absorption_percent": 27.6}, "structure": {"cell": {"a": 7.306, "b": 7.204, "c": 10.264}, "sites": [["Ag", "4h", 0, 0.2321, 0.3731], ["Cr", "2a", 0, 0, 0], ["Cr", "4g", 0.25, 0.7438, 0.25], ["Ta", "2d", 0, 0.5, 0], ["S", "4h", 0, 0.0397, 0.7662], ["S", "4h", 0, 0.4835, 0.7617], ["S", "8i", 0.2269, 0.2489, 0.9873]], "relaxed_in": "r²SCAN", "starting_structure": "a calculated one from the Alexandria database"}, "ground_state": {"method": "r²SCAN", "program": "dft", "energy_above_hull_meV_per_atom": 0, "magnetic_order": "antiferromagnetic"}, "notes_on_the_results": {"notes": ["Every transition is moved up by 0.46 eV, which makes the least direct gap 0.94 eV, as in HSE06. That is also its band gap.", "The transition across r²SCAN's least direct gap is weak: its Kane energy 2|p|²/m is 0.13 eV, as a mean over polarisations (0.00 along a, 0.38 along b and 0.00 along c). The first transition at that point whose mean Kane energy is 1 eV or more lies 0.87 eV higher.", "Some polarisation reaches 1 per μm at 0.98 eV, and at 1.15 eV all of them do, a spread of 0.16 eV. By axis, it is first reached at 1.15 eV along a, 0.98 eV along b and 1.09 eV along c.", "Up to 8 eV, the mean ε₂, smoothed by 0.1 eV, has peaks of 11 at 3.2 eV and 8.0 at 4.4 eV.", "Light of 589 nm lies above the direct gap, so the index there is the real part of a complex one, which we haven't tested and which can change fast with the wavelength. The mean index doesn't rise from 656 nm to 486, where it is 3.59 and 3.40, so it has no Abbe number.", "Sunlight (AM1.5G) offers 51.4 mA/cm² above the band gap of 0.94 eV, of which a film 500 nm thick on a mirror, with no reflection at its front, absorbs 46.0. With only the radiative loss of a perfect absorber with that gap, a film's efficiency would be 27.6%.", "The remaining notes are on the crystal's structure and ground state.", "Without a U, the gap in r²SCAN of a compound with moments on an open d shell can be several times too narrow."]}, "run_times": {"this_property": ["HSE06 single point with band energies (56 atoms, 4 k-points, bands at 6 k-points, spin-polarised): 3.5 min on 32 vCPUs (Intel Xeon).", "PBEsol+U single point (56 atoms, 4 k-points, spin-polarised): 57 s on 4 vCPUs (Intel Xeon).", "HSE06 single point (56 atoms, 4 k-points, spin-polarised): 80 s on 32 vCPUs (Intel Xeon).", "r²SCAN single point with independent-particle optics (56 atoms, 36 k-points, 18-point k-mesh for the optics, 570 bands, k·p interpolation between the k-points, spin-polarised): 3.3 min on 16 vCPUs (AMD EPYC).", "r²SCAN single point with independent-particle optics (56 atoms, 36 k-points, 1 k-point for the optics, 146 empty bands, spin-polarised): 2.5 min on 16 vCPUs (Intel Xeon).", "Together these used 4.2 vCPU-hours."]}}